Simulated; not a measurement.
{"formula": "Cu2O", "space_group": "Pn-3m", "property": "a dopant's or impurity's charge states, levels and formation energy", "of": {"defect": "interstitial Ru"}, "series": ["Guests between the atoms in Cu2O (Pn-3m)", "Ru between the atoms in different crystals"], "results": {"r²SCAN": {"method": {"name": "r²SCAN supercell at one k-point, searched from several starting structures in PBEsol, with more supplied afterwards, corrected for its size, and set against HSE06's band edges, with the energies of the states that are stable or nearly so from a larger supercell of 120 atoms", "program": "VASP 6.6.1 for the supercells and the alignment of the band edges, and our DFT code for the host's permittivities, gap in HSE06 and competing phases, with our own scripts for the search, the relaxations and the size correction", "known_error": "As it's run here, against 10 measured levels of interstitials (all in Si or Ge), this method was 0.08 eV off on average, or 7% of the gap (18% at worst), where guessing mid-gap is 27% off. Any that it didn't find in the gap (2) count as at its edge. That passed our mark. As it's run here, against 33 measured levels of 4d and 5d metals on a site (21 in Si or Ge), this method was 0.18 eV off on average, or 14% of the gap (35% at worst), and mostly too high, where guessing mid-gap is 26% off. Any that it didn't find in the gap (5) count as at its edge. That passed our mark. The tests of the method as it's run here weren't blind: the calculation, and our rules for which values count, were refined after results on those cases had been seen, though nothing was fitted to them. Formation energies were checked only for 8 interstitial 3d metals in Si, and were 0.43 eV (16%) from measured ones on average, and mostly too low.", "formation_energies": "They are VASP's, all lowered by 0.02 eV, which is our DFT code's difference from it on single points at a charge of +1, each with its own elements. That is because VASP's PAW files here are lighter. At a charge of −1 the shifted energy still lies about 0.11 eV below our DFT code's."}, "values": {"host_band_gap_in_HSE06_eV": 2.03, "stable_charges": [2, 1, 0, -1, -2], "further_charges_may_be_stable": true, "transition_levels": [{"charges": "+2/+1", "above_valence_band_eV": 0.33, "below_conduction_band_eV": 1.7}, {"charges": "+1/0", "above_valence_band_eV": 1.16, "below_conduction_band_eV": 0.88}, {"charges": "0/-1", "above_valence_band_eV": 1.2, "below_conduction_band_eV": 0.83}, {"charges": "-1/-2", "above_valence_band_eV": 2.02, "below_conduction_band_eV": 0.01}], "formation_energy_with_fermi_level_at_valence_band_top_eV": {"+2": 2.61, "+1": 2.94, "0": 4.1, "-1": 5.31, "-2": 7.33}, "formation_energy_with_fermi_level_in_mid_gap_eV": 3.96, "growth_for_these_energies": {"favours_the_defect": "most", "chemical_potentials_from_elements_at_0_K_eV": {"Ru": -0.45}, "in_equilibrium_with": ["the phases into which the crystal would decompose, in its place", "elemental Cu", "solid CuO from the Materials Project", "solid RuO₂ from the Materials Project"]}, "unpaired_electrons": {"+2": 4, "+1": null, "0": 2, "-1": 1, "-2": 0}}, "bader_charges": {"method": "Bader's partition of r²SCAN's density in our DFT code, on VASP's structures and spins, in units of e. They are usually much smaller than formal charges.", "by_the_cell's_charge": {"+2": {"guest": 0.66, "nearest_neighbours": [{"element": "Cu", "count": 1, "mean_charge": 0.23, "in_the_perfect_crystal": 0.57}, {"element": "O", "count": 2, "mean_charge": -1.11, "in_the_perfect_crystal": -1.15}]}, "+1": {"guest": 0.56, "nearest_neighbours": [{"element": "Cu", "count": 1, "mean_charge": 0.17, "in_the_perfect_crystal": 0.58}, {"element": "O", "count": 2, "mean_charge": -1.12, "in_the_perfect_crystal": -1.15}]}, "0": {"guest": 0.41, "nearest_neighbours": [{"element": "Cu", "count": 1, "mean_charge": 0.16, "in_the_perfect_crystal": 0.58}, {"element": "O", "count": 2, "mean_charge": -1.11, "in_the_perfect_crystal": -1.15}]}, "−1": {"guest": 0.39, "nearest_neighbours": [{"element": "O", "count": 2, "mean_charge": -1.09, "in_the_perfect_crystal": -1.15}]}, "−2": {"guest": 0.24, "nearest_neighbours": [{"element": "Cu", "count": 1, "mean_charge": 0.15, "in_the_perfect_crystal": 0.57}, {"element": "O", "count": 2, "mean_charge": -1.1, "in_the_perfect_crystal": -1.15}]}}}, "second_code": {"method": "Our DFT code repeated the stable states in r²SCAN as single points on VASP's structures and spins, with its own PAW files and its own energies of the elements. It then searched each for a lower electronic state, with the spin free and the atoms held. The structures, the band edges, any change in a larger supercell and any hydrogen-like estimate are taken from the first calculation, so those aren't checked.", "levels_above_valence_band": {"(+2/+1)": {"VASP_eV": 0.33, "dft_eV": 0.35, "difference_as_percent_of_the_gap": 0.8}, "(+1/0)": {"VASP_eV": 1.16, "dft_eV": 1.19, "difference_as_percent_of_the_gap": 1.4}, "(0/−1)": {"VASP_eV": 1.2, "dft_eV": 1.28, "difference_as_percent_of_the_gap": 3.8}, "(−1/−2)": {"VASP_eV": 2.02, "dft_eV": 2.02, "difference_as_percent_of_the_gap": 0.0}}, "formation_energy_from_the_elements_in_mid_gap": {"VASP_eV": 3.52, "dft_eV": 3.51, "difference_as_percent": -0.5}, "search_by_charge": {"+2": "It found no state more than 0.05 eV lower.", "+1": "It found no state more than 0.05 eV lower.", "0": "It found no state more than 0.05 eV lower.", "−1": "It found no state more than 0.05 eV lower.", "−2": "It found no state more than 0.05 eV lower."}}, "g0w0": {"method": "Our DFT code ran G₀W₀ from r²SCAN, without spin–orbit coupling, on the host's own cell, with a k-mesh of 4×4×4, and on the defect's closed shells, with the supercell's 54 sites and one k-point. A closed shell's quasiparticle gives the level with the atoms held, and our own code corrects that for the cell's size, taking its charge as a point. VASP's energy of the relaxation that follows is added where an electron leaves, and subtracted where one arrives. A level that takes several electrons at once is the mean of its steps. These levels weren't converged in the cell's size or checked against measurements, and a d or f level can depend strongly on the functional from which G₀W₀ starts.", "host's_gap_eV": 1.7, "levels": {"(−1/−2)": {"r²SCAN's_level_as_percent_of_HSE06's_gap": 99, "G₀W₀'s_level_above_its_valence_band_eV": 1.82, "as_percent_of_its_gap": 107, "steps": [{"from_charge": -2, "to_charge": -1, "G₀W₀'s_level_with_the_atoms_held_eV": 1.8, "r²SCAN's_relaxation_energy_eV": 0.08, "change_in_a_larger_supercell_eV": -0.06}]}}}}, "HSE06": {"method": {"name": "HSE06 supercell at one k-point, with the atoms relaxed from where r²SCAN left them after a search in PBEsol, and from the structures that were supplied afterwards, and corrected for its size, with r²SCAN's changes of energy in a larger supercell of 120 atoms", "program": "Our DFT code, after the semilocal runs in VASP 6.6.1, with our own scripts for the search, the relaxations and the size correction", "known_error": "As it's run here, against 9 measured levels of interstitials (all in Si or Ge), this method was 0.13 eV off on average, or 12% of the gap (28% at worst), where guessing mid-gap is 26% off. Any that it didn't find in the gap (2) count as at its edge. That missed our pass mark, since it lacked over a fifth of the levels. It gave no value for 1 more. As it's run here, against 33 measured levels of 4d and 5d metals on a site (21 in Si or Ge), this method was 0.12 eV off on average, or 10% of the gap (32% at worst), and mostly too high, where guessing mid-gap is 26% off. Any that it didn't find in the gap (6) count as at its edge. That passed our mark. The tests of the method as it's run here weren't blind: the calculation, and our rules for which values count, were refined after results on those cases had been seen, though nothing was fitted to them."}, "values": {"host_band_gap_eV": 2.03, "stable_charges": [1, 0, -1], "further_charges_may_be_stable": true, "transition_levels": [{"charges": "+1/0", "above_valence_band_eV": 0.99, "below_conduction_band_eV": 1.04}, {"charges": "0/-1", "above_valence_band_eV": 1.81, "below_conduction_band_eV": 0.23}], "capture_of_a_carrier": {"charge_before": 1, "captures": "electron", "zero_phonon_line_eV": 1.04, "relaxation_energy_eV": 0.13, "mean_phonon_energy_meV": 36, "huang_rhys_factor": null, "classical_barrier_to_nonradiative_capture_eV": 1.55, "emission_peak_if_radiative_eV": 0.91, "emission_width_at_300_K_eV": 0.21}}}, "DD-RSH-CAM": {"method": {"name": "DD-RSH-CAM supercell at one k-point, with the atoms relaxed from where r²SCAN left them after a search in PBEsol, and also from where the other hybrid did, and from the structures that were supplied afterwards, and corrected for its size, with r²SCAN's changes of energy in a larger supercell of 120 atoms", "program": "Our DFT code, after the semilocal runs in VASP 6.6.1, with our own scripts for the search, the relaxations and the size correction", "known_error": "As it's run here, against 9 measured levels of interstitials (all in Si or Ge), this method was 0.23 eV off on average, or 20% of the gap (54% at worst), and mostly too high, where guessing mid-gap is 26% off. Any that it didn't find in the gap (2) count as at its edge. That missed our pass mark, since it lacked over a fifth of the levels. It gave no value for 1 more. As it's run here, against 31 measured levels of 4d and 5d metals on a site (21 in Si or Ge), this method was 0.17 eV off on average, or 13% of the gap (32% at worst), and mostly too high, where guessing mid-gap is 25% off. Any that it didn't find in the gap (6) count as at its edge. That passed our mark. It gave no value for 2 more. The tests of the method as it's run here weren't blind: the calculation, and our rules for which values count, were refined after results on those cases had been seen, though nothing was fitted to them."}, "values": {"host_band_gap_eV": 2.34, "stable_charges": null, "transition_levels": [{"charges": "+3/+1", "above_valence_band_eV": null, "below_conduction_band_eV": null}, {"charges": "+1/0", "above_valence_band_eV": null, "below_conduction_band_eV": null}]}}}, "formation_energy_from_the_elements_in_mid_gap": {"about": "The guest comes from its element at 0 K, and any atom that it replaces returns to its own, so no compound limits their chemical potentials. The Fermi level is in the middle of HSE06's gap, and each method has its own lowest charge there. The elements have r²SCAN's structures and magnetic orders in each method, but for weak moments and moves worth under 0.05 eV, and any change that r²SCAN found in a larger supercell is added in each, unless the notes on HSE06 say otherwise. Unless it's noted otherwise, the r²SCAN and rev-vdW-DF2 values are VASP's, shifted by our DFT code's difference from it on single points in r²SCAN. The HSE06 value comes from the same code and supercells as its levels, with no dispersion forces. The rev-vdW-DF2 value comes from single points in VASP on r²SCAN's structures and spins, at each charge within 0.5 eV of the lowest in r²SCAN. HSE06's and rev-vdW-DF2's formation energies haven't been checked against measurements. The charge in mid-gap is +1 in r²SCAN, 0 in HSE06, −1 in rev-vdW-DF2. HSE06's value rests on elemental Ru, and a hybrid is poorly suited to a metal with partly filled d bands.", "r²SCAN": {"program": "VASP, shifted towards our DFT code", "charge": 1, "energy_eV": 3.51}, "HSE06": {"program": "our DFT code", "charge": 0, "energy_eV": 4.06, "by_charge_with_fermi_level_at_valence_band_top_eV": {"+1": 3.06, "0": 4.06, "−1": 5.86}}, "rev-vdW-DF2": {"program": "VASP, shifted towards our DFT code", "charge": -1, "energy_eV": 3.92}, "agreement": {"on_the_sign": "they agree", "spread_eV": 0.55, "spread_as_percent_of_the_mean_size": 14}}, "explaining_quantities": {"about": "These are for the first supercell, and the charges that came out stable, except those whose energy is only an estimate. Each functional relaxes from the last one's structure, and stops once it's predicted to gain under 8 meV more (16 in r²SCAN, after its first step), so distances may be a few hundredths of an Å off its own minimum, or still the last one's. One k-point can split bonds that should be equal, by as much as 6% for a soft centre in a narrow gap, and so a splitting of that size doesn't show a real distortion. A guest's move off its site may be false too. Orbitals are Kohn–Sham ones at the supercell's one k-point, which misses the band edges, and count from that functional's own valence-band top with no correction for the cell's charge, so they aren't transition levels. The nearest atoms needn't all be bonded.", "host_band_edges_on_r²SCAN's_structure_with_the_mean_potentials_aligned": {"r²SCAN": {"valence_band_top_eV": 0.0, "conduction_band_bottom_eV": 0.79}, "HSE06": {"valence_band_top_eV": -0.82, "conduction_band_bottom_eV": 1.21}}, "host_static_permittivity_in_r²SCAN_principal_values": [9.2, 9.2, 9.2], "r²SCAN": {"moments_and_shares": "within VASP's atomic spheres", "by_charge": {"+2": {"nearest_atoms_Å": {"O": [1.97, 1.99], "Cu": [2.3, 2.65]}, "largest_move_of_a_host_atom_Å": 1.86, "the_cell's_moment_μB": 4, "moment_on_the_guest_μB": 2.2, "highest_filled_orbital": {"eV": -0.11, "percent_on_the_guest": 5}, "lowest_empty_orbital": {"eV": 0.21, "percent_on_the_guest": 37}}, "+1": {"is_settled": false, "nearest_atoms_Å": {"O": [1.99, 2.01], "Cu": [2.37, 2.71]}, "largest_move_of_a_host_atom_Å": 2.08, "the_cell's_moment_μB": 3, "moment_on_the_guest_μB": 1.98, "highest_filled_orbital": {"eV": 0.03, "percent_on_the_guest": 33}, "lowest_empty_orbital": {"eV": 0.44, "percent_on_the_guest": 31}}, "0": {"nearest_atoms_Å": {"O": [1.98, 2.03], "Cu": [2.33, 2.55]}, "largest_move_of_a_host_atom_Å": 2.05, "the_cell's_moment_μB": 2, "moment_on_the_guest_μB": 1.61, "highest_filled_orbital": {"eV": 0.25, "percent_on_the_guest": 39}, "lowest_empty_orbital": {"eV": 1.02, "percent_on_the_guest": 52}}, "-1": {"nearest_atoms_Å": {"O": [1.98, 2.14], "Cu": [2.44, 2.6]}, "largest_move_of_a_host_atom_Å": 3.17, "the_cell's_moment_μB": 1, "moment_on_the_guest_μB": 0.89, "highest_filled_orbital": {"eV": 0.31, "percent_on_the_guest": 33}, "lowest_empty_orbital": {"eV": 0.81, "percent_on_the_guest": 57}}, "-2": {"nearest_atoms_Å": {"O": [2.02, 2.12], "Cu": [2.46, 2.59]}, "largest_move_of_a_host_atom_Å": 3.13, "the_cell's_moment_μB": 0, "highest_filled_orbital": {"eV": 0.58, "percent_on_the_guest": 48}, "lowest_empty_orbital": {"eV": 1.09, "percent_on_the_guest": 9}}}}, "HSE06": {"moments_and_shares": "Hirshfeld's and Voronoi's, in our DFT code", "by_charge": {"+1": {"nearest_atoms_Å": {"O": [1.97, 1.99], "Cu": [2.34, 2.74]}, "largest_move_of_a_host_atom_Å": 2.08, "the_cell's_moment_μB": 3, "moment_on_the_guest_μB": 2.08, "highest_filled_orbital": {"eV": 0.15, "percent_on_the_guest": 15}, "lowest_empty_orbital": {"eV": 1.5, "percent_on_the_guest": 32}}, "0": {"nearest_atoms_Å": {"O": [1.96, 1.98], "Cu": [2.32, 2.72]}, "largest_move_of_a_host_atom_Å": 1.98, "the_cell's_moment_μB": 2, "moment_on_the_guest_μB": 1.7, "highest_filled_orbital": {"eV": 0.7, "percent_on_the_guest": 31}, "lowest_empty_orbital": {"eV": 2.38, "percent_on_the_guest": 4}}, "-1": {"nearest_atoms_Å": {"O": [1.95, 2.16], "Cu": [2.47, 2.59]}, "largest_move_of_a_host_atom_Å": 3.17, "the_cell's_moment_μB": 1, "moment_on_the_guest_μB": 0.93, "highest_filled_orbital": {"eV": 0.55, "percent_on_the_guest": 34}, "lowest_empty_orbital": {"eV": 2.21, "percent_on_the_guest": 11}}}}, "DD-RSH-CAM": {"moments_and_shares": "Hirshfeld's and Voronoi's, in our DFT code", "by_charge": {"+3": {"is_settled": false, "nearest_atoms_Å": {"O": [1.97, 1.98], "Cu": [2.47, 2.47]}, "largest_move_of_a_host_atom_Å": 0.4, "the_cell's_moment_μB": 1, "moment_on_the_guest_μB": -1.43, "highest_filled_orbital": {"eV": 1.11, "percent_on_the_guest": 13}, "lowest_empty_orbital": {"eV": 2.91, "percent_on_the_guest": 10}}, "+1": {"is_settled": false, "nearest_atoms_Å": {"O": [1.93, 1.99], "Cu": [2.37, 2.76]}, "largest_move_of_a_host_atom_Å": 2.11, "the_cell's_moment_μB": 3, "moment_on_the_guest_μB": 2.05, "highest_filled_orbital": {"eV": 1.0, "percent_on_the_guest": 22}, "lowest_empty_orbital": {"eV": 2.89, "percent_on_the_guest": 21}}, "0": {"is_settled": false, "nearest_atoms_Å": {"O": [1.96, 1.96], "Cu": [2.33, 2.74]}, "largest_move_of_a_host_atom_Å": 2.02, "the_cell's_moment_μB": 2, "moment_on_the_guest_μB": 1.75, "highest_filled_orbital": {"eV": 1.17, "percent_on_the_guest": 20}, "lowest_empty_orbital": {"eV": 3.18, "percent_on_the_guest": 6}}}}}, "structure": {"host": {"relaxed_in": "r²SCAN", "relaxed_by": "our DFT code", "origin_choice": 2, "cell": {"a": 4.247}, "sites": [["Cu", "4b", 0, 0, 0], ["O", "2a", 0.25, 0.25, 0.25]], "starting_structure": "a measured one from the Crystallography Open Database"}, "defect_in_r²SCAN": {"supercell_vectors_Å": [[0.0, -4.247, -8.493], [-8.493, 0.0, 4.247], [-4.247, 8.493, 0.0]], "the_16_nearest_atoms_from_the_guest_by_charge_Å": {"+2": [["O", 1.29, -1.28, -0.78], ["O", -1.18, 1.13, 1.13], ["Cu", 0.63, -0.63, 2.12], ["Cu", -1.84, -0.36, -1.87], ["Cu", 0.34, 1.86, -1.85], ["Cu", 2.27, 1.69, 0.37], ["Cu", -1.72, -2.25, 0.46], ["Cu", 0.1, 1.85, 2.28], ["Cu", -1.88, -0.14, 2.32], ["O", -0.62, 0.64, -2.86], ["Cu", 0.26, -2.38, -1.83], ["Cu", 2.41, -0.25, -1.8], ["Cu", -2.16, 2.16, 0.02], ["O", 1.3, 2.9, -0.67], ["Cu", 2.3, -2.27, 0.41], ["O", -2.87, -1.39, -0.73]], "+1, not settled": [["O", -1.27, -0.85, 1.27], ["O", 1.22, 1.04, -1.21], ["Cu", -0.57, 2.25, 0.47], ["Cu", 1.91, -1.91, 0.24], ["Cu", -0.22, -1.98, -1.86], ["Cu", 1.71, 0.24, 2.15], ["Cu", -2.21, 0.28, -1.68], ["Cu", 1.94, 2.16, 0.1], ["Cu", -0.06, 2.15, -1.99], ["Cu", -2.33, -1.92, 0.2], ["Cu", 2.16, -0.19, -2.13], ["Cu", -0.3, -1.84, 2.47], ["Cu", -2.29, 0.32, 2.28], ["O", 0.83, -3.05, -0.77], ["O", -1.34, -0.87, -2.84], ["O", 2.98, -0.79, 1.28]], "0": [["O", 1.18, -1.12, 1.13], ["O", -1.25, 1.32, -0.89], ["Cu", -0.87, 0.56, 2.09], ["Cu", 1.57, 0.77, 1.86], ["Cu", -0.39, -1.81, -2.01], ["Cu", 1.7, 0.47, -2.09], ["Cu", 1.92, -1.98, -0.28], ["Cu", -2.27, -1.61, 0.14], ["Cu", -0.26, -1.87, 2.06], ["Cu", 1.58, 2.62, 0.09], ["Cu", -2.5, 0.41, -1.91], ["Cu", -0.31, 2.47, -1.99], ["O", 0.64, -0.69, -3.09], ["Cu", -2.33, 2.39, 0.18], ["O", 2.68, 1.72, -1.12], ["O", -1.52, -2.9, -0.99]], "-1": [["O", -0.6, -1.74, -0.74], ["O", -1.42, 0.73, -1.42], ["Cu", 1.76, 0.63, 1.57], ["Cu", 1.45, -1.73, 1.29], ["Cu", -0.46, 2.05, 1.56], ["Cu", -0.12, -0.52, 2.62], ["Cu", 1.65, 2.04, -0.68], ["Cu", 2.64, -0.51, -0.4], ["Cu", -0.91, -2.37, 1.04], ["Cu", 1.12, -2.44, -1.07], ["Cu", -2.48, -0.1, 1.49], ["Cu", 1.58, -0.11, -2.71], ["O", 0.53, 3.12, 0.37], ["Cu", -2.5, 1.92, -0.51], ["O", -1.52, 0.99, 2.66], ["Cu", -0.52, 1.8, -2.62]], "-2": [["O", -0.65, -1.78, -0.71], ["O", -1.46, 0.69, -1.37], ["Cu", 1.74, 0.62, 1.62], ["Cu", 1.4, -1.75, 1.3], ["Cu", -0.48, 2.06, 1.57], ["Cu", 1.62, 2.01, -0.65], ["Cu", -0.15, -0.52, 2.62], ["Cu", 2.6, -0.51, -0.35], ["Cu", -0.96, -2.4, 1.06], ["Cu", 1.1, -2.42, -1.04], ["Cu", -2.49, -0.1, 1.52], ["Cu", 1.49, -0.13, -2.63], ["Cu", -0.54, 1.76, -2.54], ["Cu", -2.51, 1.9, -0.45], ["O", 0.52, 3.13, 0.39], ["O", -1.55, 1.01, 2.7]]}}}, "notes": {"on all the methods": ["Charges from +4 to −3 were calculated, in a supercell of 54 atoms whose images lie 9.5 Å apart. There, at one mean-value k-point, away from Γ, VASP relaxed 141 defect structures with PBEsol, and then, with r²SCAN, the best at each charge that the defect held. A relaxation stops, often at its first step in the second functional, once it is predicted to gain under 4 meV more in the first or 8 meV in the second (16 after its first step), and that gain is counted. One that runs out of steps may have up to 50 meV left. The size correction (after Kumagai and Oba) uses a static permittivity of 9.2. Of the structures in PBEsol, 84 began from random places, at charges of +3, +2, +1, 0, −1, −2 and −3, and 25 of these came to no usable end. Where PBEsol left other forms near the best there, the lowest few were relaxed in r²SCAN too. Last, eight in PBEsol began from the best structure of a nearby charge. That stage, with its finds carried to nearby charges, lowered the first supercell's own state by 0.59 eV at +1, 0.58 eV at 0, 0.47 eV at −1 and 0.31 eV at −2. Since the first supercell's size can decide between close structures, two more of them, at charges of 0 and −1, were relaxed in r²SCAN in a larger one too. No clearly lower state came of that. Afterwards the best structure was relaxed again in r²SCAN with another net moment: 5 μB at +3 and 4 μB at +2. Such starting structures were picked by the spins that a hybrid or a second code had found in a first pass, by close d orbitals, or by the next charge's new spin. That gave a lower state, in the first supercell by 0.07 eV at +2 (from 0 to 4 μB). With 5 μB at +3 it came to no usable end. After all that, three more structures were supplied, since other runs of ours suggested a lower state or a further stable charge. At −1 and −2 there were two that we had reached by relaxations, at this charge or others, from a structure that our searches by DFT had found for another guest in this crystal. At +2 there was one that we had reached by relaxations, at this charge or others, in a further search of spins on some of the structures that this study had found in PBEsol. Each was relaxed in r²SCAN in the first supercell and, if it was sound there, in the larger one, which decides. That lowered r²SCAN's own state by 0.54 eV at +2, 0.69 eV at −1 and 0.73 eV at −2. Each form that we had reached so was also tried in PBEsol at any nearby charge where it seemed promising, and only the best were supplied.", "But for what was supplied, only its likeliest places and some random ones were calculated, so a lower one may have been missed.", "A guest that takes a host atom's site, and leaves that atom between the others, can count as this defect too, but the search often misses such forms. The values aren't compared with those of the two as separate defects, which may cost less.", "Only the nearest neighbours are listed, so longer bonds may be left out.", "Every value leaves out spin–orbit coupling, which in r²SCAN narrows the host's gap by 0.09 eV (11%).", "The host was relaxed with its symmetry kept. On a coarser k-mesh that both codes took, VASP's gap with the supercell's PAW files differs from our DFT code's in HSE06 by +0.007 eV (+0.4%), and in DD-RSH-CAM by +0.018 eV (+0.8%).", "DD-RSH-CAM's share of exact exchange comes from the electronic permittivity in r²SCAN, and wasn't made self-consistent. Fitted to the screening in the random-phase approximation on r²SCAN's bands, its inverse range is 1.37 Å⁻¹.", "The search can still miss a lower structure. In 91 settled defects of a random sample, twelve further random starting structures at each charge that they held lowered the least energy at some Fermi level by over 0.1 eV in 11, in r²SCAN's first supercell. The median of those falls was 0.4 eV (17% of the gap), and the largest 1.9 eV. Counting unstable charges too, 27 of 424 states fell by over 0.1 eV. This record's values include no such further random structures.", "At a charge of −1 and −2, the stage with random starts replaced the search's earlier state, for a gain of under 0.5 eV. That earlier state may not have gone on to any larger supercell or hybrid, where it could be the lower. ", "To scale any error here, 0.1 eV is 4.9% of this crystal's gap in HSE06. The tests and other runs of ours that the methods' notes cite mostly used earlier builds of the programs."], "on r²SCAN": ["Aligned by the mean electrostatic potential, HSE06's valence-band top lies 0.82 eV below r²SCAN's, and its conduction-band bottom 0.42 eV above r²SCAN's, whose gap is 0.79 eV with the supercell's settings. Unless it is said below, a deep level stays put while those edges move, so its depth changes by that edge's shift.", "With r²SCAN, VASP also relaxed the states that are stable or nearly so in a larger supercell, of 120 atoms whose images lie 12.7 Å apart, and corrected them likewise. That changed their energies by −0.05 eV at +3, +0.06 eV at +2, −0.10 eV at +1, −0.02 eV at 0, −0.04 eV at −1 and −0.10 eV at −2. The results include those changes, while the structures and the relaxation that follows a capture are the first cell's. Any other charge takes the change of the nearest one that was repeated. Counting from the valence-band top, the first cell alone gave (+2/+1) at 0.50 eV; (+1/0) at 1.08 eV; (0/−1) at 1.22 eV. A still larger cell might move (+2/+1) and the formation energy by up to as much again, either way.", "At a charge of +2, with four unpaired electrons and 55% of the atoms' spin on one Ru, it has 2 O at 1.98 Å and 1 Cu at 2.30 Å, and one Cu atom has moved 1.9 Å away from it. At a charge of +1, with three unpaired electrons and 66% of the atoms' spin on one Ru, it has 2 O at 2.00 Å and 1 Cu at 2.37 Å, and one Cu atom has moved 2.1 Å away from it. At a charge of 0, with two unpaired electrons and 78% of the atoms' spin on one Ru, it has 2 O at 1.98 to 2.03 Å and 1 Cu at 2.33 Å, and one Cu atom has moved 2.1 Å away from it. At a charge of −1, with one unpaired electron and 77% of the atoms' spin on one Ru, it has 2 O at 1.98 to 2.14 Å, and one Cu atom has moved 3.2 Å off its site. At a charge of −2, it has 2 O at 2.02 to 2.12 Å and 1 Cu at 2.46 Å, and one Cu atom has moved 3.1 Å off its site.", "These energies put the crystal 34 meV per atom above its competing phases of other formulas, so it is taken as level with them, which narrows the chemical potentials' range or fixes them. From its element at 0 K, whatever else that would form, it costs 0.45 eV less.", "The atoms then move, by 8.3 amu^½ Å in mass-weighted distance, and give 0.27 eV to phonons, so the emission peaks at 0.88 eV. Of that relaxation, 0.03 eV is the correction for the cell's size, mostly for the ions' polarisation beyond it. The motion and its forces are only those within the cell. By the forces that set off that motion, the phonons' mean energy is 18 meV. That makes the band 0.17 eV wide at half its height in the cold, and 0.29 eV at 300 K. The two states' parabolas cross 0.72 eV up, which is the classical barrier to capture without light. Any error in HSE06's gap passes into these energies. Stiff modes rule the phonons' mean energy, and far softer ones the atoms' motion, so that Huang–Rhys factor can't be trusted. This isn't the light of a transition within Ru's own d or f shells, which wasn't calculated. In our tests of an earlier version of this method in GaN, emission peaks were 0.15 to 0.9 eV too low, or 4 to 26% of its gap.", "At a charge of +2, −1 and −2 at least one starting structure didn't settle, or moved atoms too far out for this cell, and is left out. Where Ru has a partly filled d or f shell, its levels are less sure, since r²SCAN misplaces such a shell. The spin isn't settled, since in the first supercell, with one unpaired electron the charge of +1 lies only about 0.13 eV higher than with three. At a charge of +3 the search's last stage found a form 0.3 eV lower in PBEsol. It isn't counted, since it moved atoms too far out for this cell, may have distorted the crystal as a whole, or didn't settle in r²SCAN, so such a state isn't ruled out, and the energy and levels at that charge may be off by as much. At a charge of −3 the search's last stage found a form 0.9 eV lower in PBEsol. It isn't counted, since it moved atoms too far out for this cell, may have distorted the crystal as a whole, or didn't settle in r²SCAN, so such a state isn't ruled out, and the energy and levels at that charge may be off by as much. That near the conduction-band bottom, and at so high a charge, (−1/−2) may not lie in the gap at all, given the error of the correction for the cell's size. The study stops at a charge of −3, though the defect may have room for more electrons. So a level may be missing, and the formation energy too high where the Fermi level is high. Runs beyond it were made, but some didn't settle or moved atoms too far out for this cell.", "These numbers aren't settled, and are only for information. With the Fermi level at the valence-band top, the formation energy came out at 3.12 eV at a charge of +3 and 10.72 eV at −3.", "With the Fermi level at the valence-band top, the formation energy is 4.55 eV at a charge of +4. By these runs that charge is never stable, and in a larger cell the defect may not keep it.", "O₂ is taken as no richer than at 1000 K and 1 bar, and all else is at 0 K.", "The level (+2/+1) lies inside r²SCAN's own valence band, and would leave the gap if it moved with that edge to HSE06's. The level (−1/−2) lies inside r²SCAN's own conduction band, and would leave the gap if it moved with that edge to HSE06's. The charge 0 is stable by only 0.02 eV, which is within this method's error, so it may not be stable at all.", "The chemical potentials rest on energies at 0 K in r²SCAN, by our DFT code, of the elements, the host and any competing phases, each relaxed within its symmetry and searched for lower magnetic states in small cells. Those phases were picked from lists of known and predicted crystals by earlier calculations and learned potentials' estimates, so one may have been missed. Unmeasured cells that seem to be only the host with a little of the guest weren't counted.", "At a charge of +2 and +1 it has in effect taken one Cu's site in the first supercell, so the atom without a site is the host's.", "At a charge of 0 it has pushed one Cu so far that it may have taken that atom's site, and left that atom as the interstitial. The two may then cost less apart."], "on HSE06": ["Our DFT code then relaxed the perfect cell and 14 of the defect's structures in HSE06, on the same lattice. The perfect cell's atoms moved by up to 0.01 Å, which gained 0.01 eV, and the defect's structures were given the same moves beforehand. The valence-band top is the perfect cell's highest level, moved by HSE06's step from its k-point to the true top, and the gap of 2.0 eV is HSE06's by our DFT code.", "At each structure's end our DFT code searched for a lower electronic state, with the net spin free. The atoms were held in that search, so it can miss a state that is lower only once they have moved. At a charge of +4 it found a state 0.51 eV lower, with a net moment of 6.0 μB, which isn't counted, since a carrier is in a band or a wide orbital there, which gains too much by exchange with itself in so small a cell. At a charge of +3 it found a state 0.10 eV lower, with a net moment of 3.0 μB, which isn't counted, since a carrier is in a band or a wide orbital there, which gains too much by exchange with itself in so small a cell.", "Last, this hybrid relaxed the defect straight from each supplied structure. At +2, −1 and −2 that gave the state that counts, whose gain on relaxing is from there.", "With r²SCAN, VASP also relaxed the states that are stable or nearly so in a larger supercell, of 120 atoms whose images lie 12.7 Å apart, and corrected them likewise. That changed their energies by −0.05 eV at +3, +0.06 eV at +2, −0.10 eV at +1, −0.02 eV at 0, −0.04 eV at −1 and −0.10 eV at −2. HSE06 wasn't run in that cell, and its energies at those charges are given the same changes. A still larger cell might move a level by up to as much again, either way. Any other charge takes the change of the nearest one that was repeated.", "As the Fermi level rises through the gap, the defect's charge goes from +1 to 0, then −1. (+1/0) lies 0.99 eV above the valence-band top and 1.04 eV below the conduction-band bottom. (0/−1) lies 1.81 eV above the valence-band top and 0.23 eV below the conduction-band bottom.", "At a charge of +1, with three unpaired electrons and 68% of the atoms' spin on one Ru, it has 2 O at 1.98 Å and 1 Cu at 2.34 Å, and one Cu atom has moved 2.1 Å away from it. At a charge of 0, with two unpaired electrons and 80% of the atoms' spin on one Ru, it has 2 O at 1.97 Å and 1 Cu at 2.32 Å, and one Cu atom has moved 2.0 Å away from it. At a charge of −1, with one unpaired electron and 77% of the atoms' spin on one Ru, it has 2 O at 1.95 to 2.16 Å, and one Cu atom has moved 3.2 Å off its site.", "The defect's own relaxation in HSE06 gained 0.14 eV at +4, 0.08 eV at +3, 0.10 eV at +2, 0.08 eV at +1, 0.19 eV at 0, 0.18 eV at −1, 0.13 eV at −2 and 0.23 eV at −3.", "At a charge of +1 the defect can capture an electron from the conduction-band bottom, which frees 1.04 eV. The atoms then move, by 5.6 amu^½ Å in mass-weighted distance, and give 0.13 eV to phonons, so the emission peaks at 0.91 eV. Of that relaxation, 0.02 eV is the correction for the cell's size, mostly for the ions' polarisation beyond it. The motion and its forces are only those within the cell. By the forces that set off that motion, the phonons' mean energy is 36 meV. That makes the band 0.16 eV wide at half its height in the cold, and 0.21 eV at 300 K. The two states' parabolas cross 1.5 eV up, which is the classical barrier to capture without light. Any error in HSE06's gap passes into these energies. Stiff modes rule the phonons' mean energy, and far softer ones the atoms' motion, so that Huang–Rhys factor can't be trusted. This isn't the light of a transition within Ru's own d or f shells, which wasn't calculated. This hybrid's light, as it's calculated here, wasn't checked against measurement.", "At a charge of +2, −1 and −2 at least one starting structure didn't settle, or moved atoms too far out for this cell, and is left out. Where Ru has a partly filled d or f shell, its levels are less sure, since its starting structures and spins come mostly from semilocal functionals, and a hybrid too can misplace such a shell. At a charge of +3 the search's last stage found a form 0.3 eV lower in PBEsol. It isn't counted, since it moved atoms too far out for this cell, may have distorted the crystal as a whole, or didn't settle in r²SCAN, so such a state isn't ruled out, and the energy and levels at that charge may be off by as much. At a charge of −3 the search's last stage found a form 0.9 eV lower in PBEsol. It isn't counted, since it moved atoms too far out for this cell, may have distorted the crystal as a whole, or didn't settle in r²SCAN, so such a state isn't ruled out, and the energy and levels at that charge may be off by as much.", "The search was cut short on the side of more negative charges, so one that isn't counted may be stable near the conduction band.", "At a charge of +1 and 0 it has in effect taken one Cu's site in the first supercell, so the atom without a site is the host's."], "on DD-RSH-CAM": ["Our DFT code then relaxed the perfect cell and 15 of the defect's structures in DD-RSH-CAM, on the same lattice. The perfect cell's atoms moved by up to 0.01 Å, which gained 0.01 eV, and the defect's structures were given the same moves beforehand. The valence-band top is the perfect cell's highest level, moved by DD-RSH-CAM's step from its k-point to the true top, and the gap of 2.3 eV is DD-RSH-CAM's by our DFT code. DD-RSH-CAM's share of exact exchange falls from 100% at short range to 12% at long range, which is the inverse of the crystal's electronic permittivity, and is half way between at 0.3 Å. In our tests DD-RSH-CAM gives Cu₂O its measured gap, but makes those of CuCl, CuBr and CuI 0.5 to 0.8 eV too wide.", "This hybrid lacks a form that a semilocal search found. At a charge of +3 a lower form was found that couldn't be counted, so its energy and levels aren't settled.", "At each structure's end our DFT code searched for a lower electronic state, with the net spin held, since that search didn't finish in the perfect cell. The atoms were held in that search, so it can miss a state that is lower only once they have moved. For the states that count it found none more than 0.03 eV lower.", "At a charge of −1 the defect was also relaxed from the structure and spin that it has in HSE06, which gave no clearly lower state that it holds tightly. Last, this hybrid relaxed the defect straight from each supplied structure. At −2 that gave the state that counts, whose gain on relaxing is from there. At +2 and −1 that came to no usable end.", "With r²SCAN, VASP also relaxed the states that are stable or nearly so in a larger supercell, of 120 atoms whose images lie 12.7 Å apart, and corrected them likewise. That changed their energies by −0.05 eV at +3, +0.06 eV at +2, −0.10 eV at +1, −0.02 eV at 0, −0.04 eV at −1 and −0.10 eV at −2. DD-RSH-CAM wasn't run in that cell, and its energies at those charges are given the same changes. A still larger cell might move a level by up to as much again, either way. Any other charge takes the change of the nearest one that was repeated. But the hybrid's state takes +0.04 eV at +2 and +0.08 eV at −1 instead, which is r²SCAN's change for another of its structures or spins.", "As the Fermi level rises through the gap, the defect's charge seems to go from +3 to +1, then 0. (+3/+1) isn't settled, and came out 0.57 eV above the valence-band top and 1.77 eV below the conduction-band bottom. It takes more than one electron at once (negative U), and there the charge +2 lies 0.24 eV higher. (+1/0) isn't settled, and came out 2.11 eV above the valence-band top and 0.23 eV below the conduction-band bottom. No negative state was found to be stable in the gap.", "That puts (+2/+1) 1.70 eV, (+1/0) 0.88 eV, (0/−1) 0.83 eV and (−1/−2) 0.01 eV below HSE06's conduction-band bottom.", "At a charge of +3, with one unpaired electron, it has 2 O at 1.97 Å. At a charge of +1, with three unpaired electrons, it has 2 O at 1.93 to 1.99 Å, and one Cu atom has moved 2.1 Å away from it. At a charge of 0, with two unpaired electrons, it has 2 O at 1.96 Å and 1 Cu at 2.33 Å, and one Cu atom has moved 2.0 Å away from it.", "The defect's own relaxation in DD-RSH-CAM gained 0.56 eV at +4, 0.13 eV at +3, 0.21 eV at +2, 0.19 eV at +1, 0.34 eV at 0, 0.69 eV at −1, 0.32 eV at −2 and 0.69 eV at −3.", "The following capture's numbers are only for information, and aren't settled, since one of its two states isn't counted as stable. At a charge of +2 the defect can capture an electron from the conduction-band bottom, which frees 2.00 eV. The atoms then rearrange, by 26.0 amu^½ Å in mass-weighted distance, and give 0.73 eV to phonons, so the emission peaks at 1.27 eV. An atom moves by 1.5 Å or more, even to the nearest copy of the final structure. Any error in DD-RSH-CAM's gap passes into these energies. So this capture's relaxation probably includes a step from one well to another, which one pair of parabolas doesn't describe, and no phonon energy, Huang–Rhys factor, barrier or width is given. This capture is at the level (+2/+1), 0.34 eV above the valence-band top and 2.00 eV below the conduction-band bottom. That isn't among the levels above, since the state at a charge of +2 misses being stable by 0.24 eV where it comes nearest. In that state, with four unpaired electrons, it has 2 O at 2.06 Å and 6 Cu at 2.46 to 2.49 Å. The guest has a host atom's site at a charge of +1 but not at +2, so the zero-phonon line and any relaxation energy include that rearrangement, which a capture may not bring about.", "At a charge of +2, −1 and −2 at least one starting structure didn't settle, or moved atoms too far out for this cell, and is left out. Where Ru has a partly filled d or f shell, its levels are less sure, since its starting structures and spins come mostly from semilocal functionals, and a hybrid too can misplace such a shell. At a charge of +3 the search's last stage found a form 0.3 eV lower in PBEsol. It isn't counted, since it moved atoms too far out for this cell, may have distorted the crystal as a whole, or didn't settle in r²SCAN, so such a state isn't ruled out, and the energy and levels at that charge may be off by as much. At a charge of −3 the search's last stage found a form 0.9 eV lower in PBEsol. It isn't counted, since it moved atoms too far out for this cell, may have distorted the crystal as a whole, or didn't settle in r²SCAN, so such a state isn't ruled out, and the energy and levels at that charge may be off by as much.", "At a charge of +1 and 0 it has in effect taken one Cu's site in the first supercell, so the atom without a site is the host's."]}, "run_times": ["HSE06 single point, with a search for lower states, in our DFT code, 2 runs (54 to 55 atoms): 329 to 1,053 s each on 8 vCPUs (AMD EPYC).", "HSE06 relaxation, with a search for lower states, in our DFT code, 14 runs (54 to 55 atoms): 165 to 6,498 s each on 8 vCPUs (AMD EPYC, Intel Xeon).", "HSE06 band edges of the host in our DFT code (6 atoms): 7 s on 16 vCPUs (AMD EPYC).", "DD-RSH-CAM single point, with a search for lower states, in our DFT code, 2 runs (54 to 55 atoms): 1,227 to 2,139 s each on 8 vCPUs (AMD EPYC).", "DD-RSH-CAM relaxation, with a search for lower states, in our DFT code, 15 runs (54 to 55 atoms): 234 to 10,915 s each on 8 vCPUs (AMD EPYC, Intel Xeon).", "DD-RSH-CAM band edges of the host in our DFT code (6 atoms): 8 s on 16 vCPUs (AMD EPYC).", "HSE06 relaxation, with a search for lower states, in our DFT code, 4 runs (54 to 55 atoms): 17 to 34 s each on one H100.", "DD-RSH-CAM relaxation, with a search for lower states, in our DFT code, 3 runs (55 atoms): 27 to 68 s each on one H100.", "HSE06 single point of a reference in our DFT code (2 atoms): 45 s on 8 vCPUs (AMD EPYC).", "r²SCAN single point, with a search for lower states, in our DFT code, 6 runs (54 to 55 atoms): 75 to 453 s each on 8 vCPUs (AMD EPYC, AMD EPYC 9755, Intel Xeon).", "r²SCAN single point of a reference in our DFT code (2 atoms): 10 s on 8 vCPUs (AMD EPYC).", "G₀W₀ of the host in our DFT code (6 atoms): 28 s on 16 vCPUs (Intel Xeon).", "G₀W₀ of a doped supercell in our DFT code (55 atoms): 82 s on 16 vCPUs (AMD EPYC 9755)."]}